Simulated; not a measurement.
{"subject": "A step of wet etching: the Ga–N bond of GaF₂(H₂O)–NHGa(OH)₂(H₂O), attacked in water by H₂O₂, keeping its O–O bond, with 3 further water molecules", "context": "The cluster is a free molecule that stands for one site of GaN, with no lattice to hold it. A metal starts with at most four neighbours here, fewer than it has in many solids, and so may react far more easily than its film. Its levels include its uptake of water, which is taken to be fast, so they aren't like for like with a nonmetal's. It can take up only the case's own few waters, which it shares with any second metal, so it may still have too few. The etchant is met in peroxide baths. Clusters and etchants are crossed systematically, so this needn't be a workable etch, and one step's rate isn't a film's etch rate.", "cluster_smiles": "[OH][Ga]([OH])(<-[OH2])[NH:2][Ga:1](<-[OH2])([F])[F]", "etchant_smiles": "[OH:3]O", "numbered_atoms": "1 is the centre, 2 leaves it, and 3 or an atom like it attacks. Protons on N, O, S and halogens are free to move, so the names are of the starting forms.", "total_charge": 0, "method": {"search": "A learned potential (OrbMol-v2), with a correction for the solvent that we fitted to DFT, searched at random for the complexes, intermediates and saddles, with protons passing directly or by way of the other molecules. It kept only paths on which the named etchant breaks the named bond, though a water may bind the centre too, and which leave the cluster's other bonds whole. So an attack by another of the molecules, on another bond or on a capping group may be faster. It also left out structures with a further bridge to a metal, which can be much lower. Most of that search ran on a quicker network that we taught to copy the potential, which then refined the lowest. A second search tried more of the waters on each metal, and other ways of sharing them and their protons, at the minima and saddles of the likelier paths, and a third did so again at those that then seemed to decide the barrier. DFT converged those that seemed clearly lower, and ωB97M-V chose among them. B3LYP-D4 binds each of a metal's ligands about 10 kJ/mol more weakly than ωB97M-V. That, and its liking for H₃O⁺, were then allowed for in choosing those forms, the paths and the side wells. All structures are closed shells, so no path by way of radicals, or of the solid's own electrons and holes, was searched.", "structures_and_vibrations": "B3LYP-D4 in PySCF, in a C-PCM continuum of water with SMD's radii (but at least 2 Å for metals), then converged the lowest candidates, followed each saddle downhill to both its ends by relaxations in short steps, and gave the vibrations, by differences of its forces. Its basis is def2-SVP on H to F, and def2-TZVP on heavier atoms without the main groups' f functions, with diffuse functions on N, chalcogens and halogens. Every structure, vibration and energy here is from DFT or beyond. ", "energies": "Final energies are single points by PySCF, in the def2-TZVPD basis with density fitting, in SMD's continuum of water at 25 °C, with SMD18's radii for Br and I and at least 2 Å for each metal. Elements past Kr have def2's scalar-relativistic core potentials, and there is no other relativity, no spin–orbit coupling and no counterpoise correction. The second continuum is C-PCM, with 1.2 times the van der Waals radii (1.32 Å for H, and at least 2.4 Å for metals) and no surface tensions. The values in a vacuum are on the same structures. There most ions with two or more negative charges don't bind their last electrons, which only the basis holds in. CCSD(T) is a composite estimate of its basis limit in a vacuum, with ωB97M-V's solvation energy added: Hartree–Fock in quadruple zeta, MP2's correlation extrapolated from triple and quadruple zeta (both by PySCF), and Psi4's DLPNO-CCSD(T) less its local MP2 in triple zeta, with its normal cut-offs, but for a tight one on pairs and looser ones on triples. The bases are jun-cc-pV(n+d)Z for H, B to F and Al to Cl, cc-pwCVnZ for the d block, and aug-cc-pwCVnZ less its highest diffuse shell for the heavier p block, with core potentials from Cu on. The d block's outer cores and the heavier p block's d shells are correlated, and other cores are frozen. On 14 small reactions of ours, the local approximation was 0.014 eV (0.6% of their mean size) from canonical CCSD(T) on average, and at most 0.04 eV (3%), and bound every complex a little too weakly.", "charges_and_bond_orders": "Charges, Wiberg's bond orders (both in intrinsic atomic orbitals) and frontier levels are ωB97M-V's in SMD. Atoms are numbered by their lines in that point's own structure, and angles are in degrees.", "free_energies": "A free energy adds to each method's energy the zero-point and thermal terms of a rigid rotor and harmonic oscillator, with Grimme's free-rotor entropy for soft modes, at 1 mol/L. Each state is the lowest arrangement that was found for it, with no symmetry number or entropy of conformers, so values are for one bond. Changes of conformer and of hydrogen bonds, the moves of protons away from an intermediate's centre or within the reactants' and products' complexes, and a metal's uptake of water are all taken to be fast.", "barriers_and_rates": "The barrier is the largest rise in free energy along the path, from the separate reactants, their complex, or any intermediate that is reached before that rise's top. B3LYP-D4, with estimated thermal terms, judges which minima off the path are so reached. But where such a minimum seemed deep enough to raise the barrier, and its way in lay within about 30 kJ/mol of that top, ωB97M-V at 25 °C settles it for all methods. Every method's barrier is along the path that is lowest by ωB97M-V, which needn't be its own lowest. Rates are Eyring's, with no tunnelling or recrossing. The continuum is that of pure water at 25 °C at every temperature, which is a rough stand-in for a hot or concentrated bath, and its own entropy is counted in the energy. Bringing molecules together costs a gas's entropy here, so a barrier from the separate reactants probably grows too fast with temperature, by roughly 15 kJ/mol in 100 K, and these rates give no reliable activation energy."}, "known_errors": "These calculations missed their check against measurements, in every method. On 31 measured rates of molecules in water, ωB97M-V's barriers are 13 kJ/mol (17%) off on average, which is over a hundredfold in rate. It orders 49 of 53 clearly different pairs of molecules' rates rightly, but its differences are about as far off as the measured ones are large. Against 19 etch rates of Si, Ge and their compounds, each taken as one site's barrier, it's 27 kJ/mol (30%) off, and orders only 16 of 21 clear pairs rightly, so it doesn't predict selectivities. Its 22 activation energies are 30 kJ/mol (51%) too low on average. No molecule tested an oxidation, fluoride's attack on Si, or any bond of Si or Ge but Si–O, and nothing tested HfO₂, ZrO₂, a low-k film or any III–V compound but AlN. For metals, ωB97M-V's barriers are 15 kJ/mol (29%) too low on average for eight exchanges on dissolved Al and Ga. Against nine etch rates of metals' oxides they are 44 (54%) too low, and order only 8 of 14 clear pairs rightly. In our own tests, three new searches in place of the one, with an earlier and less thorough way of following them up, moved 102 barriers by 4 kJ/mol (6%) on average, 13 of them by over 10, and by at most 26. Converging and vibrating the structures again in a triple-zeta basis on every atom moved 21 smaller cases' barriers by 1.2 kJ/mol (1.4%) on average, and by at most 4. The forces leave out the grid's response. Adding it, on a finer grid, moved 34 structures' free energies by 0.3 kJ/mol on average (0.4% of a typical barrier), and by at most 3.", "separate_reactants": {"about": "The zero of every level is the cluster alone at 1 mol/L, and the etchant together with its waters at 1 mol/L, each in the continuum. The cluster's form has NH₂(Ga)(Ga) and OH(Ga) in place of the named form's NH(Ga)(Ga) and OH₂(Ga), since none was found that is clearly lower by ωB97M-V. Its metal has taken up no more water there, so the other levels include any that it then binds.", "cluster": {"centre": "Ga6", "centre's_charge": 1.48, "centre's_neighbours": [{"atoms": "Ga6–N5", "group": "NH₂(Ga), which leaves", "length_ang": 1.954, "bond_order": 0.55, "charge": -0.96, "hydrogen_bonds_accepted": 0}, {"atoms": "Ga6–O7", "group": "OH", "length_ang": 1.853, "bond_order": 0.62, "charge": -0.86, "hydrogen_bonds_accepted": 1, "angle_from_the_leaving_atom": 107}, {"atoms": "Ga6–F8", "group": "F", "length_ang": 1.814, "bond_order": 0.58, "charge": -0.63, "hydrogen_bonds_accepted": 0, "angle_from_the_leaving_atom": 110}, {"atoms": "Ga6–F9", "group": "F", "length_ang": 1.816, "bond_order": 0.58, "charge": -0.63, "hydrogen_bonds_accepted": 0, "angle_from_the_leaving_atom": 110}], "highest_filled_eV": -11.014, "lowest_empty_eV": 0.286}, "etchant_with_its_waters": {"molecules": "H₂O₂ + 3 H₂O", "highest_filled_eV": -10.452}}, "mechanism": "binding first: the metal takes a new group, beside its waters or in place of one, and the bond breaks afterwards", "lowest_path_found": [{"point": "the reactants' complex", "molecules": "Ga₂H₁₁NO₆F₂ + H₂O₂ + H₂O", "free_energy_at_25_C_kJ_per_mol": {"ωB97M-V": -8.9, "PBE0-D3(BJ)": -0.3, "r²SCAN-D4": -20.7, "LC-ωPBE-D3(BJ)": 1.4, "ωB97M-V in C-PCM": -12.3}, "energy_without_thermal_terms_by_ωB97M-V_kJ_per_mol": -86.8, "centre": "Ga6", "centre's_charge": 1.35, "centre's_neighbours": [{"atoms": "Ga6–N5", "group": "NH₂(Ga), which leaves", "length_ang": 2.026, "bond_order": 0.47, "charge": -0.94, "hydrogen_bonds_accepted": 0}, {"atoms": "Ga6–O7", "group": "OH₂", "length_ang": 2.025, "bond_order": 0.38, "charge": -0.71, "hydrogen_bonds_accepted": 0, "angle_from_the_leaving_atom": 96}, {"atoms": "Ga6–F8", "group": "F", "length_ang": 1.878, "bond_order": 0.5, "charge": -0.68, "hydrogen_bonds_accepted": 0, "angle_from_the_leaving_atom": 96}, {"atoms": "Ga6–F9", "group": "F", "length_ang": 1.877, "bond_order": 0.5, "charge": -0.68, "hydrogen_bonds_accepted": 0, "angle_from_the_leaving_atom": 95}, {"atoms": "Ga6–O12", "group": "OH₂", "length_ang": 2.141, "bond_order": 0.3, "charge": -0.68, "hydrogen_bonds_accepted": 0, "angle_from_the_leaving_atom": 176}, {"atoms": "Ga6–O13", "group": "OH₂", "length_ang": 2.077, "bond_order": 0.34, "charge": -0.71, "hydrogen_bonds_accepted": 0, "angle_from_the_leaving_atom": 94}]}, {"point": "saddle 1", "what": "Between the two ends of its descents, Ga2–O14 forms, Ga6–O10 forms and H26 moves from O10 to O13.", "unstable_mode_per_cm": "73i", "that_mode_mostly_changes": ["Ga6–O10"], "free_energy_at_25_C_kJ_per_mol": {"ωB97M-V": 27.0, "PBE0-D3(BJ)": 39.0, "r²SCAN-D4": 14.8, "LC-ωPBE-D3(BJ)": 39.9, "ωB97M-V in C-PCM": 19.4}, "energy_without_thermal_terms_by_ωB97M-V_kJ_per_mol": -43.8, "centre": "Ga6", "centre's_charge": 1.37, "centre's_neighbours": [{"atoms": "Ga6–N5", "group": "NH₂(Ga), which leaves", "length_ang": 1.967, "bond_order": 0.54, "charge": -0.94, "hydrogen_bonds_accepted": 0}, {"atoms": "Ga6–O7", "group": "OH₂", "length_ang": 2.04, "bond_order": 0.39, "charge": -0.71, "hydrogen_bonds_accepted": 0, "angle_from_the_leaving_atom": 94}, {"atoms": "Ga6–F8", "group": "F", "length_ang": 1.862, "bond_order": 0.51, "charge": -0.62, "hydrogen_bonds_accepted": 1, "angle_from_the_leaving_atom": 145}, {"atoms": "Ga6–F9", "group": "F", "length_ang": 1.839, "bond_order": 0.55, "charge": -0.65, "hydrogen_bonds_accepted": 0, "angle_from_the_leaving_atom": 109}, {"atoms": "Ga6–O10", "group": "OH(O)", "length_ang": 2.75, "bond_order": 0.11, "charge": -0.4, "hydrogen_bonds_accepted": 1, "angle_from_the_leaving_atom": 74}, {"atoms": "Ga6–O12", "group": "OH₂", "length_ang": 2.072, "bond_order": 0.36, "charge": -0.7, "hydrogen_bonds_accepted": 0, "angle_from_the_leaving_atom": 91}], "other_changing_bonds": [{"atoms": "Ga2–O14", "length_ang": 2.383, "bond_order": 0.2}, {"atoms": "O10–H26", "length_ang": 1.034, "bond_order": 0.64}, {"atoms": "O13–H26", "length_ang": 1.509, "bond_order": 0.2}]}, {"point": "intermediate 1", "what": "an intermediate with the bond whole, and a new group other than water on the metal", "molecules": "Ga₂H₉NO₆F₂ + 3 H₂O", "free_energy_at_25_C_kJ_per_mol": {"ωB97M-V": 1.7, "PBE0-D3(BJ)": 2.1, "r²SCAN-D4": -14.2, "LC-ωPBE-D3(BJ)": 7.8, "ωB97M-V in C-PCM": 3.1}, "energy_without_thermal_terms_by_ωB97M-V_kJ_per_mol": -74.7, "centre": "Ga6", "centre's_charge": 1.38, "centre's_neighbours": [{"atoms": "Ga6–N5", "group": "NH₂(Ga), which leaves", "length_ang": 1.979, "bond_order": 0.51, "charge": -0.95, "hydrogen_bonds_accepted": 0}, {"atoms": "Ga6–O7", "group": "OH₂", "length_ang": 2.084, "bond_order": 0.35, "charge": -0.71, "hydrogen_bonds_accepted": 0, "angle_from_the_leaving_atom": 88}, {"atoms": "Ga6–F8", "group": "F", "length_ang": 1.913, "bond_order": 0.45, "charge": -0.63, "hydrogen_bonds_accepted": 1, "angle_from_the_leaving_atom": 93}, {"atoms": "Ga6–F9", "group": "F", "length_ang": 1.838, "bond_order": 0.56, "charge": -0.64, "hydrogen_bonds_accepted": 0, "angle_from_the_leaving_atom": 125}, {"atoms": "Ga6–O10", "group": "O(O)", "length_ang": 1.905, "bond_order": 0.56, "charge": -0.53, "hydrogen_bonds_accepted": 1, "angle_from_the_leaving_atom": 116}]}, {"point": "saddle 2", "what": "Between the two ends of its descents, Ga6–N5 breaks.", "unstable_mode_per_cm": "119i", "that_mode_mostly_changes": ["N5–Ga6"], "free_energy_at_25_C_kJ_per_mol": {"ωB97M-V": 63.7, "PBE0-D3(BJ)": 74.7, "r²SCAN-D4": 54.0, "LC-ωPBE-D3(BJ)": 81.2, "ωB97M-V in C-PCM": 58.5}, "energy_without_thermal_terms_by_ωB97M-V_kJ_per_mol": -9.8, "centre": "Ga6", "centre's_charge": 1.41, "centre's_neighbours": [{"atoms": "Ga6–N5", "group": "NH₂(Ga), which leaves", "length_ang": 3.059, "bond_order": 0.1, "charge": -0.99, "hydrogen_bonds_accepted": 1}, {"atoms": "Ga6–O7", "group": "OH", "length_ang": 1.821, "bond_order": 0.72, "charge": -0.93, "hydrogen_bonds_accepted": 0, "angle_from_the_leaving_atom": 70}, {"atoms": "Ga6–F8", "group": "F", "length_ang": 1.826, "bond_order": 0.57, "charge": -0.65, "hydrogen_bonds_accepted": 0, "angle_from_the_leaving_atom": 176}, {"atoms": "Ga6–F9", "group": "F", "length_ang": 1.862, "bond_order": 0.48, "charge": -0.58, "hydrogen_bonds_accepted": 2, "angle_from_the_leaving_atom": 82}, {"atoms": "Ga6–O10", "group": "O(O)", "length_ang": 1.891, "bond_order": 0.54, "charge": -0.51, "hydrogen_bonds_accepted": 1, "angle_from_the_leaving_atom": 77}]}, {"point": "the products' complex", "molecules": "GaH₉NO₄⁺ + GaH₂O₃F₂⁻ + 2 H₂O", "free_energy_at_25_C_kJ_per_mol": {"ωB97M-V": -17.6, "PBE0-D3(BJ)": -12.2, "r²SCAN-D4": -30.8, "LC-ωPBE-D3(BJ)": -7.4, "ωB97M-V in C-PCM": -20.7}, "energy_without_thermal_terms_by_ωB97M-V_kJ_per_mol": -91.5, "centre": "Ga6", "centre's_charge": 1.45, "centre's_neighbours": [{"atoms": "Ga6–N5", "group": "NH₃(Ga), which leaves", "length_ang": 3.78, "bond_order": 0, "charge": -0.78, "hydrogen_bonds_accepted": 0}, {"atoms": "Ga6–O7", "group": "OH", "length_ang": 1.836, "bond_order": 0.67, "charge": -0.89, "hydrogen_bonds_accepted": 1}, {"atoms": "Ga6–F8", "group": "F", "length_ang": 1.84, "bond_order": 0.52, "charge": -0.6, "hydrogen_bonds_accepted": 2}, {"atoms": "Ga6–F9", "group": "F", "length_ang": 1.814, "bond_order": 0.59, "charge": -0.63, "hydrogen_bonds_accepted": 0}, {"atoms": "Ga6–O10", "group": "O(O)", "length_ang": 1.873, "bond_order": 0.56, "charge": -0.54, "hydrogen_bonds_accepted": 1}]}], "barrier": {"at_25_C_kJ_per_mol": {"ωB97M-V": 72.6, "PBE0-D3(BJ)": 75.0, "r²SCAN-D4": 74.7, "LC-ωPBE-D3(BJ)": 81.2, "ωB97M-V in C-PCM": 73.5}, "range_over_the_methods_kJ_per_mol": 8.6, "that_range_as_percent_of_ωB97M-V's_barrier": 12, "by_ωB97M-V_it_runs": "from the reactants' complex to saddle 2", "its_parts_by_ωB97M-V_kJ_per_mol": {"energy_in_a_vacuum": 75.4, "the_continuum": 1.7, "zero_point_energy": -4.0, "thermal_enthalpy": 0.5, "minus_T_times_entropy": -0.9}, "the_same_rise_by_the_structures'_B3LYP-D4_kJ_per_mol": 77.1}, "rates": [{"celsius": 25, "barrier_by_ωB97M-V_kJ_per_mol": 72.6, "log10_of_the_rate_per_second_with_1_mol_per_L_of_etchant": {"ωB97M-V": 0.1, "PBE0-D3(BJ)": -0.3, "r²SCAN-D4": -0.3, "LC-ωPBE-D3(BJ)": -1.4, "ωB97M-V in C-PCM": -0.1}}, {"celsius": 80, "barrier_by_ωB97M-V_kJ_per_mol": 75.6, "log10_of_the_rate_per_second_with_1_mol_per_L_of_etchant": {"ωB97M-V": 1.7, "PBE0-D3(BJ)": 0.1, "r²SCAN-D4": 1.8, "LC-ωPBE-D3(BJ)": -0.9, "ωB97M-V in C-PCM": 2.0}}], "another_path": {"mechanism": "binding first: the metal takes a new group, beside its waters or in place of one, and the bond breaks afterwards", "points": ["the reactants' complex", {"point": "saddle 3", "what": "Between the two ends of its descents, Ga6–O10 forms.", "unstable_mode_per_cm": "50i", "that_mode_mostly_changes": ["Ga6–O10"], "free_energy_at_25_C_kJ_per_mol": {"ωB97M-V": 10.0, "PBE0-D3(BJ)": 21.4, "r²SCAN-D4": -0.6, "LC-ωPBE-D3(BJ)": 22.6, "ωB97M-V in C-PCM": 5.4}, "energy_without_thermal_terms_by_ωB97M-V_kJ_per_mol": -67.8, "centre": "Ga6", "centre's_charge": 1.38, "centre's_neighbours": [{"atoms": "Ga6–N5", "group": "NH₂(Ga), which leaves", "length_ang": 2.007, "bond_order": 0.5, "charge": -0.94, "hydrogen_bonds_accepted": 0}, {"atoms": "Ga6–O7", "group": "OH", "length_ang": 1.894, "bond_order": 0.55, "charge": -0.84, "hydrogen_bonds_accepted": 2, "angle_from_the_leaving_atom": 95}, {"atoms": "Ga6–F8", "group": "F", "length_ang": 1.869, "bond_order": 0.49, "charge": -0.61, "hydrogen_bonds_accepted": 1, "angle_from_the_leaving_atom": 92}, {"atoms": "Ga6–F9", "group": "F", "length_ang": 1.837, "bond_order": 0.55, "charge": -0.65, "hydrogen_bonds_accepted": 0, "angle_from_the_leaving_atom": 100}, {"atoms": "Ga6–O10", "group": "OH(O)", "length_ang": 3.145, "bond_order": 0.06, "charge": -0.45, "hydrogen_bonds_accepted": 0, "angle_from_the_leaving_atom": 96}, {"atoms": "Ga6–O13", "group": "OH₂", "length_ang": 2.161, "bond_order": 0.3, "charge": -0.68, "hydrogen_bonds_accepted": 0, "angle_from_the_leaving_atom": 171}]}, {"point": "intermediate 2", "what": "an intermediate with the bond whole, and a new group other than water on the metal", "molecules": "Ga₂H₁₁NO₇F₂ + 2 H₂O", "free_energy_at_25_C_kJ_per_mol": {"ωB97M-V": -5.6, "PBE0-D3(BJ)": 3.5, "r²SCAN-D4": -20.6, "LC-ωPBE-D3(BJ)": 6.0, "ωB97M-V in C-PCM": -15.1}, "energy_without_thermal_terms_by_ωB97M-V_kJ_per_mol": -80.1, "centre": "Ga6", "centre's_charge": 1.33, "centre's_neighbours": [{"atoms": "Ga6–N5", "group": "NH₂(Ga), which leaves", "length_ang": 2.013, "bond_order": 0.49, "charge": -0.95, "hydrogen_bonds_accepted": 0}, {"atoms": "Ga6–O7", "group": "OH₂", "length_ang": 2.017, "bond_order": 0.4, "charge": -0.71, "hydrogen_bonds_accepted": 0, "angle_from_the_leaving_atom": 96}, {"atoms": "Ga6–F8", "group": "F", "length_ang": 1.897, "bond_order": 0.47, "charge": -0.64, "hydrogen_bonds_accepted": 1, "angle_from_the_leaving_atom": 92}, {"atoms": "Ga6–F9", "group": "F", "length_ang": 1.886, "bond_order": 0.48, "charge": -0.63, "hydrogen_bonds_accepted": 1, "angle_from_the_leaving_atom": 167}, {"atoms": "Ga6–O10", "group": "OH(O)", "length_ang": 2.165, "bond_order": 0.3, "charge": -0.38, "hydrogen_bonds_accepted": 0, "angle_from_the_leaving_atom": 84}, {"atoms": "Ga6–O14", "group": "OH₂", "length_ang": 2.084, "bond_order": 0.34, "charge": -0.7, "hydrogen_bonds_accepted": 0, "angle_from_the_leaving_atom": 93}]}, {"point": "saddle 4", "what": "Between the two ends of its descents, Ga6–N5 breaks, H20 moves from O7 to N5 and H27 moves from O10 to O3.", "unstable_mode_per_cm": "173i", "that_mode_mostly_changes": ["N5–H20", "N5–Ga6"], "free_energy_at_25_C_kJ_per_mol": {"ωB97M-V": 64.0, "PBE0-D3(BJ)": 69.3, "r²SCAN-D4": 46.4, "LC-ωPBE-D3(BJ)": 76.6, "ωB97M-V in C-PCM": 58.2}, "energy_without_thermal_terms_by_ωB97M-V_kJ_per_mol": -4.5, "centre": "Ga6", "centre's_charge": 1.37, "centre's_neighbours": [{"atoms": "Ga6–N5", "group": "NH₂(Ga), which leaves", "length_ang": 2.866, "bond_order": 0.12, "charge": -1.0, "hydrogen_bonds_accepted": 1}, {"atoms": "Ga6–O7", "group": "OH₂", "length_ang": 1.965, "bond_order": 0.42, "charge": -0.7, "hydrogen_bonds_accepted": 0, "angle_from_the_leaving_atom": 68}, {"atoms": "Ga6–F8", "group": "F", "length_ang": 1.879, "bond_order": 0.49, "charge": -0.63, "hydrogen_bonds_accepted": 1, "angle_from_the_leaving_atom": 82}, {"atoms": "Ga6–F9", "group": "F", "length_ang": 1.852, "bond_order": 0.52, "charge": -0.61, "hydrogen_bonds_accepted": 1, "angle_from_the_leaving_atom": 169}, {"atoms": "Ga6–O10", "group": "O(O)", "length_ang": 1.938, "bond_order": 0.52, "charge": -0.5, "hydrogen_bonds_accepted": 1, "angle_from_the_leaving_atom": 83}, {"atoms": "Ga6–O14", "group": "OH₂", "length_ang": 2.021, "bond_order": 0.39, "charge": -0.71, "hydrogen_bonds_accepted": 0, "angle_from_the_leaving_atom": 89}], "other_changing_bonds": [{"atoms": "O3–H27", "length_ang": 1.037, "bond_order": 0.63}, {"atoms": "N5–H20", "length_ang": 1.999, "bond_order": 0.05}, {"atoms": "O10–H27", "length_ang": 1.5, "bond_order": 0.19}]}, "the products' complex"], "barrier_at_25_C_kJ_per_mol": {"ωB97M-V": 72.9, "PBE0-D3(BJ)": 69.6, "r²SCAN-D4": 67.1, "LC-ωPBE-D3(BJ)": 76.6, "ωB97M-V in C-PCM": 73.3}}, "net_reaction": {"about": "That bond's reaction with the neutral reagent, between separate molecules in the continuum with no explicit water, each at 1 mol/L but for water, which is pure. The form of [OH][Ga]([OH])(<-[OH2])[NH][Ga](<-[OH2])([F])[F] that is used has NH₂(Ga)(Ga) and OH(Ga) in place of the named form's NH(Ga)(Ga) and OH₂(Ga), since none was found that is clearly lower by ωB97M-V. The form of [NH2][Ga]([OH])([OH])<-[OH2] that is used has NH₃(Ga) and OH(Ga) in place of the named form's NH₂(Ga) and OH₂(Ga), since none was found that is clearly lower by ωB97M-V. Against eight measured equilibria, ωB97M-V's net reactions are 28 kJ/mol (109%) too favourable for the four in which HF replaces a borate's OH, and 6 (47%) off on average for the rest.", "smiles": "OO + [OH][Ga]([OH])(<-[OH2])[NH][Ga](<-[OH2])([F])[F] >> O[O][Ga](<-[OH2])([F])[F] + [NH2][Ga]([OH])([OH])<-[OH2]", "free_energy_at_25_C_kJ_per_mol": {"ωB97M-V": 13.2, "PBE0-D3(BJ)": 20.4, "r²SCAN-D4": 12.7, "LC-ωPBE-D3(BJ)": 18.4, "CCSD(T)": 10.0, "ωB97M-V in C-PCM": 19.4}, "energy_without_thermal_terms_by_ωB97M-V_kJ_per_mol": 28.9}, "other_saddles_or_held_points": {"about": "These are the structures' own B3LYP-D4 energies, with no thermal terms, above the reactants' complex. None is on the paths above.", "list": [{"between": ["intermediate 2", "intermediate 1"], "is_a_saddle": true, "energy_kJ_per_mol": 26.2, "changing_bonds_ang": ["O–H 1.21", "O–H 1.21"]}]}, "starts_in_the_search": 10823, "series": ["MF₂(H₂O)–NHM(OH)₂(H₂O), in which what changes is the element M", "GaF₂(H₂O)–NHGa(OH)₂(H₂O) with each etchant"], "structures_ang": {"the separate cluster": ["O 2.055 1.283 -0.583", "Ga 1.309 -0.210 0.163", "O 2.299 -1.629 0.749", "O 0.281 0.423 1.727", "N -0.106 -0.817 -1.055", "Ga -1.832 0.097 -0.979", "O -2.027 0.752 0.743", "F -1.880 1.411 -2.228", "F -3.159 -1.073 -1.387", "H 2.783 1.637 -0.051", "H 3.164 -1.355 1.088", "H -0.265 -1.819 -0.893", "H 0.265 -0.198 2.475", "H 0.250 -0.750 -2.016", "H -2.440 1.628 0.788", "H -0.698 0.621 1.458"], "the reactants' complex": ["O -2.221 1.606 2.543", "Ga -1.355 0.894 1.080", "O -2.465 -0.113 -0.052", "O -0.555 2.210 -0.014", "N 0.096 -0.265 1.653", "Ga 1.717 -0.649 0.501", "O 0.681 -1.005 -1.202", "F 2.997 -0.206 1.802", "F 1.720 -2.495 0.841", "O -1.964 0.694 -2.544", "O -0.582 1.080 -2.378", "O 3.409 -0.936 -0.780", "O 1.878 1.312 -0.166", "O -1.449 -2.502 -0.687", "H -2.930 2.213 2.283", "H -2.206 0.332 -1.638", "H -0.793 3.121 0.211", "H -3.404 -0.025 0.172", "H 0.460 0.098 2.540", "H -0.066 -1.651 -1.036", "H 0.262 -0.223 -1.653", "H -0.302 -1.181 1.884", "H -0.604 1.694 -1.583", "H -1.327 -3.051 0.103", "H 4.173 -1.295 -0.299", "H 2.523 1.788 0.381", "H 1.006 1.810 -0.089", "H -1.933 -1.691 -0.373", "H 3.235 -1.564 -1.501"], "saddle 1": ["O 2.071 0.081 1.829", "Ga 0.865 -1.283 1.336", "O 0.737 -2.898 2.230", "O -1.297 -0.381 -3.481", "N -0.815 -0.525 0.586", "Ga -0.929 1.337 -0.037", "O 0.552 2.001 1.198", "F -0.266 2.578 -1.257", "F -2.217 2.226 0.928", "O 0.752 0.066 -1.804", "O 1.731 1.070 -2.138", "O -2.392 0.814 -1.408", "O 1.756 -1.718 -0.315", "O -0.065 -0.519 3.392", "H 2.843 0.054 1.243", "H 1.261 1.299 1.468", "H -1.505 -1.324 -3.566", "H -0.423 -0.342 -3.019", "H -1.086 -1.120 -0.204", "H 1.023 2.756 0.812", "H -1.564 -0.641 1.277", "H 1.503 -2.587 -0.660", "H 1.220 1.873 -1.881", "H -2.060 0.345 -2.235", "H -2.903 1.580 -1.717", "H 1.264 -0.649 -1.260", "H 1.097 -3.606 1.677", "H -0.234 0.436 3.386", "H -0.918 -0.922 3.620"], "intermediate 1": ["O -1.197 0.041 3.138", "Ga -0.819 0.092 1.348", "O -2.061 -1.068 0.422", "O -0.913 1.726 0.479", "N 0.962 -0.641 1.030", "Ga 1.616 -0.584 -0.836", "O 2.675 1.139 -0.332", "F 0.805 -2.260 -1.277", "F 3.254 -1.202 -1.393", "O 0.452 0.256 -2.088", "O 0.297 1.691 -1.953", "O -2.082 -0.523 -2.102", "O 1.381 3.051 0.926", "O -0.962 -3.419 0.270", "H -2.084 0.380 3.333", "H -2.150 -0.821 -0.564", "H -1.762 2.180 0.591", "H -1.467 -4.084 -0.223", "H 1.624 -0.156 1.646", "H 2.201 1.894 0.138", "H 3.159 1.534 -1.074", "H 0.957 -1.618 1.343", "H -0.221 1.771 -1.108", "H -1.740 -2.030 0.418", "H -2.596 0.262 -2.342", "H 0.470 2.662 0.859", "H 1.592 3.058 1.872", "H -0.268 -3.087 -0.356", "H -1.122 -0.245 -2.166"], "saddle 2": ["O -0.331 1.421 3.120", "Ga -0.453 0.912 1.353", "O 1.347 0.393 0.688", "O 0.035 2.866 0.778", "N -1.807 0.784 0.050", "Ga -0.618 -1.018 -2.117", "O -2.147 -0.230 -2.713", "F -0.017 -2.057 -3.492", "F 0.837 0.123 -1.905", "O -0.682 -2.159 -0.610", "O 0.500 -3.000 -0.632", "O -0.796 -1.138 1.821", "O 2.057 -2.022 1.439", "O 0.333 2.824 -1.853", "H -0.537 0.683 3.712", "H 1.672 -0.505 1.012", "H 0.831 3.215 1.209", "H 0.197 2.930 -0.211", "H -2.169 1.702 -0.212", "H -2.425 0.335 -1.970", "H -2.601 0.242 0.396", "H 1.578 -2.520 0.737", "H 0.119 -3.894 -0.694", "H -0.776 -1.605 0.933", "H -0.085 -1.543 2.344", "H 2.994 -2.244 1.325", "H 1.310 0.320 -0.297", "H 1.093 3.308 -2.210", "H 0.537 1.876 -2.002"], "the products' complex": ["O -0.881 0.996 2.797", "Ga -1.374 -0.028 0.981", "O -1.579 -0.947 -0.844", "O -1.498 1.607 0.095", "N 0.377 -0.962 1.294", "Ga 1.642 0.283 -2.044", "O 2.054 -1.506 -2.023", "F 1.890 0.913 -0.334", "F 2.722 1.301 -3.086", "O -0.150 0.540 -2.524", "O -0.478 1.942 -2.286", "O 1.336 2.277 2.027", "O -2.810 -0.818 1.821", "O 0.095 -3.022 -0.950", "H 1.234 3.227 1.862", "H -1.126 -0.385 -1.540", "H -1.311 2.353 0.682", "H 0.837 -2.546 -1.414", "H 0.388 -1.900 0.878", "H 0.588 -1.054 2.291", "H 2.416 -1.811 -2.870", "H 1.139 -0.426 0.857", "H -0.876 1.890 -1.358", "H -1.098 -1.819 -0.900", "H -1.579 1.597 3.104", "H 1.537 1.888 1.151", "H -3.330 -1.343 1.196", "H -0.086 -3.816 -1.474", "H -0.080 1.567 2.611"], "saddle 3": ["O -3.055 -1.606 -1.332", "Ga -1.419 -1.009 -0.707", "O -0.249 -2.146 0.202", "O -0.431 -1.517 -2.521", "N -0.946 0.891 -0.894", "Ga 0.326 1.794 0.369", "O -0.559 1.204 1.935", "F 1.807 1.371 -0.691", "F -0.048 3.557 0.010", "O 1.616 -0.846 1.490", "O 1.030 -0.732 2.806", "O -2.333 -0.490 1.117", "O 1.853 2.456 1.747", "O 2.074 -0.747 -2.261", "H -2.966 -2.028 -2.198", "H 0.923 -1.379 0.982", "H -0.801 -1.094 -3.313", "H 2.059 1.764 2.399", "H -0.598 1.047 -1.844", "H 0.389 0.019 2.655", "H 2.589 -1.412 -1.779", "H -1.822 1.421 -0.837", "H 0.538 -1.247 -2.480", "H 0.167 -2.779 -0.402", "H -2.442 -1.243 1.719", "H -0.676 1.907 2.591", "H 2.695 2.646 1.301", "H 2.010 0.026 -1.650", "H -1.733 0.173 1.586"], "intermediate 2": ["O -1.603 1.333 3.420", "Ga -0.449 1.059 2.021", "O 1.286 0.738 2.667", "O -0.368 2.401 0.710", "N -0.731 -0.470 0.830", "Ga 0.692 -0.922 -0.521", "O -0.390 -0.440 -2.154", "F 0.173 -2.746 -0.575", "F 2.279 -1.308 -1.464", "O 1.942 -1.230 1.219", "O 3.351 -1.212 0.907", "O -1.809 -2.724 -2.355", "O -1.767 1.743 -1.551", "O 1.425 1.027 -0.583", "H -2.475 1.622 3.112", "H 1.328 0.606 3.626", "H -0.935 0.392 -2.002", "H -0.232 3.301 1.041", "H -1.605 -0.337 0.312", "H -1.019 -1.174 -2.386", "H -0.879 -1.316 1.389", "H -1.718 2.459 -2.202", "H 3.301 -1.242 -0.082", "H -1.124 -2.982 -1.694", "H -1.629 -3.268 -3.137", "H -1.317 2.093 -0.740", "H 1.804 -0.434 1.875", "H 0.812 1.726 -0.201", "H 1.660 1.305 -1.482"], "saddle 4": ["O -0.663 1.947 3.983", "Ga -0.264 1.065 2.423", "O 1.569 0.340 2.607", "O 0.171 2.291 1.076", "N -1.220 -0.399 1.703", "Ga 0.334 -1.188 -0.571", "O -1.464 -0.586 -1.086", "F -0.334 -2.881 -0.106", "F 1.052 -1.648 -2.216", "O 1.740 -1.372 0.750", "O 1.738 -2.649 1.445", "O 0.694 0.232 -4.120", "O -1.453 1.312 -2.849", "O 0.972 0.720 -0.765", "H -1.176 1.388 4.586", "H 1.767 -0.071 3.464", "H -1.506 0.197 -1.737", "H -0.578 2.844 0.807", "H -2.231 -0.274 1.814", "H -1.800 -0.301 -0.207", "H -1.001 -1.273 2.188", "H -0.707 0.976 -3.414", "H 0.933 -3.078 1.071", "H 0.866 -0.497 -3.481", "H 0.506 -0.208 -4.963", "H -2.238 1.293 -3.418", "H 1.713 -0.378 1.872", "H 1.940 0.796 -0.787", "H 0.639 1.403 -0.066"]}, "run_times": ["search by a learned potential (OrbMol-v2) plus a model of solvation (29 atoms): 1,192 s on 32 vCPUs (AMD EPYC).", "convergence of saddles, with the descents to their ends, by B3LYP-D4 in C-PCM water, in PySCF, 9 runs (29 atoms): 676 to 2,327 s each on 16 vCPUs (AMD EPYC, Intel Xeon).", "relaxation of the lowest candidates by B3LYP-D4 in C-PCM water, in PySCF, 7 runs (29 atoms): 157 to 825 s each on 16 vCPUs (AMD EPYC, Intel Xeon).", "search by a learned potential (OrbMol-v2) plus a model of solvation, 10 runs (11 to 29 atoms): 32 to 1,165 s each on 16 vCPUs (AMD EPYC, Intel Xeon).", "vibrations by B3LYP-D4 in C-PCM water, in PySCF, 12 runs (29 atoms): 771 to 1,268 s each on 32 vCPUs (AMD EPYC, Intel Xeon).", "def2-TZVPD single points in PySCF, in four functionals in SMD water, and in ωB97M-V also in C-PCM and a vacuum, 16 runs (29 atoms): 673 to 1,213 s each on 8 vCPUs (AMD EPYC, Intel Xeon).", "relaxation of the lowest candidates by B3LYP-D4 in C-PCM water, in PySCF (16 atoms): 359 s on 8 vCPUs (AMD EPYC).", "vibrations by B3LYP-D4 in C-PCM water, in PySCF (16 atoms): 305 s on 16 vCPUs (AMD EPYC).", "relaxation of the lowest candidates by B3LYP-D4 in C-PCM water, in PySCF, 4 runs (4 to 13 atoms): 19 to 157 s each on 4 vCPUs (AMD EPYC, Intel Xeon).", "vibrations by B3LYP-D4 in C-PCM water, in PySCF, 4 runs (4 to 13 atoms): 13 to 186 s each on 4 vCPUs (AMD EPYC, Intel Xeon).", "search by a learned potential (OrbMol-v2) plus a model of solvation, 2 runs (4 to 9 atoms): 60 to 121 s each on 4 vCPUs (AMD EPYC).", "def2-TZVPD single points in PySCF, in four functionals in SMD water, and in ωB97M-V also in C-PCM and a vacuum, 5 runs (4 to 16 atoms): 22 to 616 s each on 4 vCPUs (AMD EPYC, Intel Xeon)."]}